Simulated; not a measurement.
{"formula": "CrAlB", "space_group": "Cmcm", "property": "electric field gradients and quadrupole couplings", "method": {"name": "r²SCAN", "program": "dft", "known_error": "In our tests on 74 crystals, 83 quadrupole couplings of various elements lay typically 10% from the measured ones, and within 25% four times in five, though small ones can be far off."}, "notes": ["The gradients are for atoms at rest. Vzz is the tensor's principal value of largest size. A coupling is the size of eQVzz/h, for the isotope's tabulated quadrupole moment Q (Stone, IAEA, INDC(NDS)-0833, 2021).", "The remaining notes are on the crystal's structure and ground state.", "r²SCAN puts the magnetic metals Cr, Fe and Co too low in energy beside many of their compounds, so one that has been made can seem unstable, most of all where that element is among its competing phases."], "caution": "Some of these results are doubtful; see the notes after them.", "structure": {"cell": {"a": 2.983, "b": 13.81, "c": 2.947}, "sites": [["Cr", "4c", 0, 0.084, 0.25], ["Al", "4c", 0, 0.3085, 0.25], ["B", "4c", 0, 0.4673, 0.25]], "relaxed_in": "r²SCAN", "starting_structure": "a calculated one, made by putting other elements into a structure from the Materials Project or the Crystallography Open Database and relaxing it with the learned potential PET-OMat"}, "values": {"sites": {"Cr": {"Vzz_1e21_V_per_m2": -0.96, "asymmetry": 0.18, "isotope": "53Cr", "quadrupole_coupling_size_MHz": 3.48, "highest_NQR_line_MHz": 1.75}, "Al": {"Vzz_1e21_V_per_m2": -0.8, "asymmetry": 0.53, "Vzz_axis": "along b (towards a neighbouring B)", "isotope": "27Al", "quadrupole_coupling_size_MHz": 2.84, "highest_NQR_line_MHz": 0.811}, "B": {"Vzz_1e21_V_per_m2": 0.31, "asymmetry": 0.35, "isotope": "11B", "quadrupole_coupling_size_MHz": 0.302, "highest_NQR_line_MHz": 0.154}}}, "ground_state": {"method": "r²SCAN", "program": "dft", "energy_above_hull_meV_per_atom": 1, "magnetic_order": "none"}, "notes_on_the_results": {"notes": ["By Löwdin's projections, Al's p orbital along the axis of Vzz holds 0.73 electrons, and the two across it 0.72 each on average. These counts move charge from anions to cations, so they compare only between sites with like neighbours, and to about 0.03 electron. In our tests an imbalance of under 0.2 electron followed the gradient poorly.", "At Cr and B, a coarser mesh of k-points may change the gradient by up to a quarter, or by 0.04 × 10²¹ V/m² where it is small."]}, "run_times": {"this_property": ["r²SCAN single point with electric field gradients (6 atoms, 6,400 k-points): 10 s on 16 vCPUs (AMD EPYC).", "r²SCAN single point with electric field gradients (6 atoms, 3,234 k-points): 18 s on 4 vCPUs (AMD EPYC).", "r²SCAN single point (6 atoms, 1,512 k-points): 13 s on 4 vCPUs (AMD EPYC).", "Together these used 4.7 vCPU-minutes."]}}